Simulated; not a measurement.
{"formula": "In2Se2S", "space_group": "I4_1md", "property": "electronic permittivity and Born charges", "method": {"name": "HSE06 perturbation theory, with the ions held, on the structure from r²SCAN+rVV10", "program": "dft", "known_error": "In our tests of HSE06 on 19 crystals without moments, the electronic permittivity was typically 2% from the measured one, and at worst 35% too low."}, "notes": ["Those differ slightly, which adds to the error of any difference between the runs, and can by itself fail a check.", "The indices and the reflectance, at normal incidence, hold well below the gap and above the vibrations, and the polarisability is by Clausius and Mossotti's relation. A single permittivity is a mean over directions, and the single index and the reflectance follow from the mean electronic permittivity. The principal indices are listed lowest first, and the birefringence is their spread.", "Tensors have x along a and y in the plane of a and b, and a Born tensor is that of the atom at its site's listed position, with a row for each direction of the field.", "The structure's stability wasn't tested in HSE06.", "The remaining notes are on the crystal's structure and ground state.", "The gap in r²SCAN+rVV10 is typically 20 to 30% too narrow, by our tests."], "caution": "Some of these results are doubtful; see the notes after them.", "structure": {"cell": {"a": 7.421, "c": 11.952}, "sites": [["In", "8b", 0, 0.2388, 0], ["Se", "8b", 0, 0.24, 0.2171], ["S", "4a", 0, 0, 0.6297]], "relaxed_in": "r²SCAN+rVV10", "starting_structure": "a calculated one from the Alexandria database"}, "values": {"electronic_permittivity": 4.78, "refractive_index": 2.19, "principal_refractive_indices": [2.161, 2.197, 2.197], "birefringence": 0.037, "reflectance_below_the_gap": 0.138, "electronic_polarisability_Å3_per_formula_unit": 21.9, "electronic_permittivity_tensor": [[4.83, 0, 0], [0, 4.83, 0], [0, 0, 4.67]], "born_charges_e": [{"site": "In", "mean": 2.56, "tensor": [[1.79, 0, 0], [0, 3.42, 0.35], [0, 0.84, 2.47]]}, {"site": "Se", "mean": -1.72, "tensor": [[-1.81, 0, 0], [0, -1.52, -0.74], [0, -0.61, -1.84]]}, {"site": "S", "mean": -1.67, "tensor": [[-2.98, 0, 0], [0, -0.77, 0], [0, 0, -1.27]]}]}, "ground_state": {"method": "r²SCAN+rVV10", "program": "dft", "energy_above_hull_meV_per_atom": 86, "magnetic_order": "none"}, "notes_on_the_results": {"notes": ["The field's k-mesh was a little too coarse. So HSE06's response is corrected by two thirds of the change that r²SCAN shows from that mesh to a converged one, since HSE06's electronic permittivity changed by about that share in our tests. Uncorrected, the mean electronic permittivity is 4.66."]}, "run_times": {"this_property": ["HSE06 single point (10 atoms, 16 k-points): 19 s on 16 vCPUs (AMD EPYC).", "HSE06 DFPT permittivity and Born charges with their ground state (10 atoms, 16 k-points): 6.0 min on 16 vCPUs (AMD EPYC).", "r²SCAN DFPT permittivity and Born charges with their ground state (10 atoms, 16 k-points): 80 s on 4 vCPUs (AMD EPYC).", "r²SCAN DFPT permittivity and Born charges with their ground state (10 atoms, 75 k-points, 75-point k-mesh for the density and further k-points of its own for the field's response): 24 s on 16 vCPUs (AMD EPYC).", "Together these used 1.9 vCPU-hours."]}}